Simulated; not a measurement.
{"formula": "Sr8PtSi2O14", "space_group": "C2", "property": "effective masses", "method": {"name": "r²SCAN without spin–orbit coupling or phonons, as the bare bands' conductivity masses, averaged over each edge's carriers at 300 K", "program": "The DFT code and BoltzTraP2 26.3.1"}, "notes": ["A carrier's mass is the harmonic mean over directions.", "The distance to the next band is the least at one k-point, among the states within 0.1 eV of the edge.", "Spin–orbit coupling on its heavy atoms can change the masses markedly.", "Values are capped at 50 mₑ. A heavier mass is only rough, and the interpolation's noise can make it far too light.", "Coordinates of k are in the reciprocal axes of the conventional cell.", "The remaining notes are on the crystal's structure and ground state.", "In our tests on compounds of Rh, Ir, Pd, Pt or Au with oxygen or a halogen, the gap in r²SCAN was typically 30 to 50% narrower than HSE06's, which may itself be too wide."], "caution": "Some of these results are doubtful; see the notes after them.", "values": {"electron_mass_mₑ": 3.9, "electron_masses_by_direction_mₑ": {"along c": 1.4, "along b": 37, "normal to the bc plane": "over 50"}, "electron_density_of_states_mass_mₑ": 7.0, "effective_density_of_conduction_states_at_300_K_per_cm3": 4.6e+20, "conduction_bottom_at": "zone-boundary point k = (1, 0, 0)", "distance_to_the_next_conduction_band_eV": 0.61, "hole_mass_mₑ": 5.4, "hole_masses_by_direction_mₑ": {"along b": 1.8, "along c": "over 50", "normal to the bc plane": "over 50"}, "hole_density_of_states_mass_mₑ": 10, "effective_density_of_valence_states_at_300_K_per_cm3": 8.2e+20, "valence_top_at": "near k = (0, 0.5, 0.17)", "distance_to_the_next_valence_band_eV": 0.11}, "structure": {"cell": {"a": 18.93, "b": 5.729, "c": 7.183, "beta": 110.54}, "sites": [["Sr", "4c", 0.0225, 0, 0.8007], ["Sr", "4c", 0.0924, 0.4808, 0.4596], ["Sr", "4c", 0.167, 0.5014, 0.9956], ["Sr", "4c", 0.1852, 0.9958, 0.292], ["Pt", "2a", 0, 0.5003, 0], ["Si", "4c", 0.1712, 0.9787, 0.7063], ["O", "4c", 0.0383, 0.5033, 0.7598], ["O", "4c", 0.0802, 0.261, 0.1414], ["O", "4c", 0.0799, 0.7381, 0.1406], ["O", "4c", 0.0874, 0.0205, 0.541], ["O", "4c", 0.1737, 0.0283, 0.9315], ["O", "4c", 0.1974, 0.7086, 0.6965], ["O", "4c", 0.2302, 0.1551, 0.6565]], "relaxed_in": "r²SCAN", "starting_structure": "a calculated one from the Materials Project"}, "ground_state": {"method": "r²SCAN", "program": "dft", "energy_above_hull_meV_per_atom": 3, "magnetic_order": "none"}, "notes_on_the_results": {"notes": ["Electrons, whose edge lies at the zone-boundary point k = (1, 0, 0): 1.36 mₑ along c, 37.4 along b and 180 normal to the bc plane, with a harmonic mean of 3.90. Their density-of-states mass, with all bands and valleys, is 6.96 mₑ. At the edge's own wavevector, the next band lies 0.87 eV higher. Among the states within 0.1 eV of the edge, that vertical distance falls to about 0.61 eV.", "Holes, whose edge lies at a point near k = (0, 0.5, 0.17): 1.82 mₑ along b, 100 along c and 7100 normal to the bc plane, with a harmonic mean of 5.37. Their density-of-states mass, with all bands and valleys, is 10.2 mₑ. At the edge's own wavevector, the next band lies 0.27 eV lower. Among the states within 0.1 eV of the edge, that vertical distance falls to about 0.11 eV.", "HSE06 puts the valence top near k = (0.5, 0.5, −0.17), so the holes' masses may differ from these."], "on_the_method": {"known_error": "We have no test on bands as narrow as its electrons' and holes', whose masses depend strongly on the functional, and whose real carriers often hop as small polarons."}}, "run_times": {"this_property": ["r²SCAN single point with band energies, 5 runs (25 atoms, 24 k-points): from 19 s (bands at 43 k-points) to 1.8 min (bands at 320 k-points) on 16 vCPUs, summing to 5.3 min.", "r²SCAN single point with band energies (25 atoms, 24 k-points, bands at 1 k-point): 15 s on 4 vCPUs (AMD EPYC).", "BoltzTraP2, band interpolation and Boltzmann transport (25 atoms, 4 bands, 534 irreducible k-points): 5 s on 4 vCPUs (AMD EPYC).", "Together these used 86 vCPU-minutes."]}}